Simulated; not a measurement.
{"material": "amorphous As₃₈Ge₂₀S₃₆.₁Se₅.₉", "family": "chalcogenide glasses", "design": {"Ge": 20, "As": 38, "Sb": 0, "Si": 0, "Ga": 0, "chalcogens": {"S": 86, "Se": 14}}, "nominal_atomic_percent": {"As": 38, "Ge": 20, "S": 36.12, "Se": 5.88}, "method": "A learned potential (a NEP fitted to r²SCAN-D3) cooled 16 melts of about 400 atoms from 1400 K at 0.5 K/ps in LAMMPS. The melts were cooled under 0.1 GPa, which was then released. The densities and neighbours are the potential's, at 300 K, over the 16 that stayed amorphous. The mean coordination counts an atom's neighbours, which lie within 1.18 times the sum of the covalent radii. The neighbours are counted in the same way. The rest are means over small cells, which the potential quenched faster. r²SCAN-D3 in the DFT code relaxed the atoms without spin, in a cell whose volume the potential had set, and HSE06 was run on the result. A gap lies between a cell's highest filled and lowest empty levels at Γ. The gap without tail states leaves about four orbitals per hundred atoms out of each band. The formation energy is from the elements' crystals, with no correction. The quench is many orders of magnitude faster than any real melt's, and the glass has no hydrogen or pores, so a deposited film may be denser or lighter. This composition may crystallise or unmix when it is really melted. In tests r²SCAN-D3 lowered the potential's resting cells by 20 to 75 meV/atom, so the potential's structures are approximate.", "check_against_measurements": {"summary": "This method's density was compared with 44 bulk chalcogenide glasses. It was 5% low on average and 12% low at worst, and a change between any two was off by 4.4% (root mean square). Between like glasses of one series it did no better than keeping the volume of an atom constant. The error follows the composition, for a reason that is unchecked. Ge–As–Se glasses with at most 25% Ge and at least 60% Se were 6 to 10% too light and GeS₂ 12%, while selenides with 33 to 40% Ge were within 2%, glasses with Ga within about 3%, and tellurides 0 to 5% too light. The number density is the same quantity over the known mean mass, so it has the same errors. No deposited film was compared, and nor was any gap, formation energy or coordination number.", "properties": {"density": {"bar": "met", "least_change_taken_as_resolved": "13%"}, "number density": {"bar": "met", "least_change_taken_as_resolved": "13%"}}}, "density_g_per_cm3": {"mean": 3.576, "standard_error": 0.011}, "atoms_per_nm3": {"mean": 36.371, "standard_error": 0.117}, "mean_coordination": {"mean": 2.778, "standard_error": 0.003}, "formation_energy_ev_per_atom": {"mean": -0.084, "standard_error": 0.006}, "r2scan_gap_ev": {"mean": 0.758, "standard_error": 0.114}, "r2scan_gap_without_tail_states_ev": {"mean": 1.631, "standard_error": 0.069}, "hse06_gap_ev": {"mean": 1.144, "standard_error": 0.135}, "hse06_gap_without_tail_states_ev": {"mean": 2.098, "standard_error": 0.078}, "each_glass_density_g_per_cm3": [3.543, 3.589, 3.604, 3.659, 3.518, 3.566, 3.621, 3.538, 3.502, 3.543, 3.566, 3.611, 3.523, 3.628, 3.62, 3.592], "neighbours": {"As": {"As": {"number": 2.03, "distance_angstrom": 2.508}, "Ge": {"number": 0.378, "distance_angstrom": 2.488}, "S": {"number": 0.504, "distance_angstrom": 2.277}, "Se": {"number": 0.106, "distance_angstrom": 2.416}}, "Ge": {"As": {"number": 0.719, "distance_angstrom": 2.488}, "Ge": {"number": 0.12, "distance_angstrom": 2.557}, "S": {"number": 2.682, "distance_angstrom": 2.261}, "Se": {"number": 0.395, "distance_angstrom": 2.393}}, "S": {"As": {"number": 0.53, "distance_angstrom": 2.277}, "Ge": {"number": 1.485, "distance_angstrom": 2.261}, "S": {"number": 0.001, "distance_angstrom": 2.124}}, "Se": {"As": {"number": 0.686, "distance_angstrom": 2.416}, "Ge": {"number": 1.346, "distance_angstrom": 2.393}}}, "small_cells": {"asked": 6, "relaxed": 6, "with_hse06": 6, "whose_relaxation_ended_early": 0, "with_crystalline_order": 0}, "run_times": ["a learned potential's quench at 0.5 K/ps in LAMMPS, 4 melts to a run, 4 runs (399 to 401 atoms): 6,969 to 7,096 s each on 4 vCPUs (AMD EPYC).", "a learned potential's quench of 6 small cells in LAMMPS (80 atoms): 335 s on 4 vCPUs (AMD EPYC).", "r²SCAN-D3 relaxation, 6 runs (78 to 83 atoms): 220 to 358 s each on 16 vCPUs (AMD EPYC, Intel Xeon).", "r²SCAN-D3 single point, 6 runs (78 to 83 atoms): 8 to 19 s each on 16 vCPUs (AMD EPYC, Intel Xeon).", "HSE06 single point, 6 runs (78 to 83 atoms): 18 to 43 s each on 16 vCPUs (AMD EPYC)."]}